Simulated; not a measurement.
{"formula": "Ca2Mo3O8", "space_group": "P-1", "property": "effective masses", "method": {"name": "r²SCAN+U without spin–orbit coupling or phonons, as the bare bands' conductivity masses, averaged over each edge's carriers at 300 K", "program": "The DFT code and BoltzTraP2 26.3.1"}, "notes": ["A carrier's mass is the harmonic mean over directions.", "The distance to the next band is the least at one k-point, among the states within 0.1 eV of the edge.", "A density-of-states mass is that of one band with both spins which would hold as many carriers.", "The moments are held in their order, which a real crystal may have lost at 300 K. Another order, even of nearly the same energy, can halve or double a heavy mass.", "Values are capped at 50 mₑ. A heavier mass is only rough, and the interpolation's noise can make it far too light.", "These masses can depend strongly on the U, and with the same U two codes differed by a quarter in one of our tests. Real carriers in such a crystal may hop as small polarons, which are left out.", "Coordinates of k are in the reciprocal axes of the conventional cell.", "The remaining notes are on the crystal's structure and ground state.", "The gap in r²SCAN+U may be too narrow, but a U on Mo or W can also open a gap in a crystal that is really a metal.", "r²SCAN+U can choose the wrong magnetic order, or give one to a crystal that really has none.", "With a U, an order of the d orbitals can distort a crystal far more than it really does."], "caution": "Some of these results are doubtful; see the notes after them.", "values": {"electron_mass_mₑ": 19, "electron_masses_by_direction_mₑ": {"at 5° from b": 8.5, "at 23° from a": 40, "at 24° from the normal to the ab plane": "over 50"}, "electron_density_of_states_mass_mₑ": 14, "effective_density_of_conduction_states_at_300_K_per_cm3": 1.4e+21, "conduction_bottom_at": "zone-boundary point k = (0, 0, 0.5)", "distance_to_the_next_conduction_band_of_its_spin_eV": 0.2, "distance_to_the_conduction_bottom_of_the_other_spin_eV": 0.05, "hole_mass_mₑ": 2.8, "hole_masses_by_direction_mₑ": {"at 6° from b": 1.3, "at 6° from a": 5.2, "at 4° from the normal to the ab plane": 10}, "hole_density_of_states_mass_mₑ": 4.5, "effective_density_of_valence_states_at_300_K_per_cm3": 2.4e+20, "valence_top_at": "zone-boundary point k = (0.5, 0, 0)", "distance_to_the_next_valence_band_of_its_spin_eV": 0.07, "distance_to_the_valence_top_of_the_other_spin_eV": 0.19}, "structure": {"cell": {"a": 5.213, "b": 6.393, "c": 6.441, "alpha": 119.61, "beta": 107.75, "gamma": 90.31}, "sites": [["Ca", "2i", 0.1584, 0.7231, 0.4442], ["Mo", "1a", 0, 0, 0], ["Mo", "2i", 0.4926, 0.2627, 0.0075], ["O", "2i", 0.0988, 0.1048, 0.7779], ["O", "2i", 0.0991, 0.6765, 0.7897], ["O", "2i", 0.424, 0.0933, 0.2051], ["O", "2i", 0.438, 0.5913, 0.202]], "relaxed_in": "r²SCAN+U (U = 2.7 eV on Mo)", "starting_structure": "a calculated one from the Open Quantum Materials Database"}, "ground_state": {"method": "r²SCAN+U", "program": "dft", "energy_above_hull_meV_per_atom": 46, "magnetic_order": "ferrimagnetic", "kind_of_order_is_decided_in_this_method": false}, "notes_on_the_results": {"notes": ["Electrons, whose edge lies at the zone-boundary point k = (0, 0, 0.5): 8.50 mₑ at 5° from b, 39.6 at 23° from a and 67 at 24° from the normal to the ab plane, with a harmonic mean of 19.0. Their density-of-states mass, that of one band with both spins which would hold as many carriers as all their valleys do, is 14.3 mₑ. At the edge's own wavevector, the next band of its spin lies 1.26 eV higher. Among the states within 0.1 eV of the edge, that vertical distance falls to about 0.20 eV. The other spin's edge lies about 0.05 eV higher.", "The remaining notes are on the crystal's structure and ground state.", "The crystal's relaxation began in space group Cm with 13 atoms in the primitive cell, and didn't keep that symmetry.", "Learned potentials relaxed some other structures of this formula and put them higher, and DFT didn't calculate them, so one may still be lower.", "The magnetic order is undecided, since the lowest states are too close to rank with confidence.", "A U works against bonds between atoms of Mo or W, and favours moments in their place: in our tests with r²SCAN, it removed the pairs of MoO₂'s measured structure, and took the real La₂Mo₂O₇ from 9 to 67 meV per atom above the hull. Here such atoms have moments and lie near enough to bond, so those moments, the structure and any gap may be false, and the crystal may seem more stable than it is."], "on_the_method": {"known_error": "We have no test on magnets or on bands as narrow as its electrons', whose masses depend strongly on the functional and the U, and whose real carriers often hop as small polarons."}}, "run_times": {"this_property": ["r²SCAN+U single point with band energies, 5 runs (13 atoms, 252 k-points, spin-polarised): from 27 s (bands at 170 k-points) to 67 s (bands at 307 k-points) on 16 vCPUs, summing to 2.9 min.", "BoltzTraP2, band interpolation and Boltzmann transport (13 atoms, 8 bands, 708 irreducible k-points): 17 s on 4 vCPUs (AMD EPYC).", "Together these used 48 vCPU-minutes."]}}